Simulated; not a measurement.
{"formula": "MgZnTi2O6", "space_group": "C2/c", "property": "elastic stiffness", "method": {"name": "r²SCAN, from the stresses under strains of about 1% with the atoms relaxed, at 0 K", "program": "dft", "known_error": "In our tests of r²SCAN on semiconductors and insulators without moments, the bulk modulus was typically 6% from the measured one (167 crystals), and the shear modulus 4%, mostly too high (57)."}, "notes": ["The constants are the independent ones, in Voigt's notation, with x along a and y in the plane of a and b.", "The first three moduli are a polycrystal's, as Hill's means of Reuss's and Voigt's bounds, and they give the sound speeds and the Debye temperature. The hydrostatic bulk modulus is a single crystal's, in the limit of zero pressure. The minimum conductivity is Cahill's estimate of what vibrations alone would carry in the same solid fully disordered, at high temperature, and isn't the crystal's.", "An elastically stable crystal can still have unstable vibrations.", "The remaining notes are on the crystal's structure and ground state.", "In a wide-gap oxide of Ti, V, Nb, Ta, Mo or W, the gap in r²SCAN is typically 0 to 15% below the measured edge of absorption, by our tests."], "structure": {"cell": {"a": 9.753, "b": 9.07, "c": 5.322, "beta": 101.61}, "sites": [["Mg", "4e", 0, 0.0887, 0.25], ["Zn", "4e", 0, 0.7399, 0.25], ["Ti", "8f", 0.1934, 0.4064, 0.2951], ["O", "8f", 0.116, 0.2537, 0.1169], ["O", "8f", 0.1165, 0.0888, 0.6273], ["O", "8f", 0.134, 0.4249, 0.6058]], "relaxed_in": "r²SCAN", "starting_structure": "a calculated one from the Alexandria database"}, "values": {"bulk_modulus_GPa": 115, "shear_modulus_GPa": 49.1, "young_modulus_GPa": 129, "poisson_ratio": 0.31, "elastically_stable": true, "elastic_constants_GPa": {"C11": 189, "C12": 64.1, "C13": 84.8, "C22": 171, "C23": 98.8, "C33": 219, "C44": 60.4, "C55": 48.7, "C66": 42.6, "C15": 21.4, "C25": 20.3, "C35": 2.3, "C46": 20.8}, "density_g_per_cm3": 4.05, "hydrostatic_bulk_modulus_GPa": 110, "bulk_modulus_bounds_GPa": [110, 119], "shear_modulus_bounds_GPa": [45.6, 52.5], "universal_anisotropy_index": 0.84, "bulk_over_shear_modulus": 2.34, "young_moduli_along_x_y_z_GPa": [145, 117, 145], "linear_compressibilities_along_x_y_z_per_TPa": [3.69, 4.1, 1.32], "longitudinal_sound_speed_km_per_s": 6.66, "transverse_sound_speed_km_per_s": 3.48, "mean_sound_speed_km_per_s": 3.89, "debye_temperature_K": 513, "minimum_lattice_thermal_conductivity_W_per_m_K": 1.5}, "ground_state": {"method": "r²SCAN", "program": "dft", "energy_above_hull_meV_per_atom": 102, "magnetic_order": "none"}, "notes_on_the_results": {"notes": ["The remaining notes are on the crystal's structure and ground state.", "Another structure of this formula, one from the Materials Project in space group R3, lies 97 meV per atom below the crystal."]}, "run_times": {"this_property": ["r²SCAN relaxation in a fixed cell for the elastic constants, 9 runs (20 atoms, 90 k-points): from 13 s (2 steps) to 33 s (5 steps) on 16 vCPUs (Intel Xeon), summing to 3.3 min."]}}